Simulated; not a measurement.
{"formula": "PrAlO3", "space_group": "Pm-3m", "property": "band gap", "method": {"name": "HSE06, without phonons or spin–orbit coupling", "program": "our DFT code"}, "notes": ["Real 4f levels can lie within the gap, and absorb light below it.", "The remaining notes are on the crystal's structure and ground state.", "A real form can lie above another if it is made at high pressure or temperature. DFT can also misrank two forms, as r²SCAN puts rutile above anatase, and hcp Co above bcc.", "Pr is calculated as trivalent, with its 4f electrons held in the core, so their moment and levels are left out. Its PAW file is pslibrary's, regenerated with an added f projector that was set by agreement with VASP.", "Pr's filled 4f level can really lie above the anions' bands, and narrow the gap greatly. Pr₂O₃'s measured optical gap is 3.9 eV (quoted by Boust et al., arXiv:2110.00400), while in our test HSE06 gave 5.3 with Pr's 4f shell frozen."], "values": {"band_gap_eV": 4.34, "gap_type": "indirect", "valence_top_at": "R", "conduction_bottom_at": "Γ", "least_direct_gap_eV": 4.76, "least_direct_gap_at": "Γ"}, "structure": {"cell": {"a": 3.765}, "sites": [["Pr", "1a", 0, 0, 0], ["Al", "1b", 0.5, 0.5, 0.5], ["O", "3c", 0, 0.5, 0.5]], "relaxed_in": "r²SCAN", "starting_structure": "a calculated one from the Materials Project"}, "ground_state": {"method": "r²SCAN", "program": "our DFT code", "energy_above_hull_meV_per_atom": 12, "band_gap_eV": 3.39, "magnetic_order_without_4f_moments": "none"}, "notes_on_the_results": {"notes": ["The remaining notes are on the crystal's structure and ground state.", "The crystal lies 12 meV per atom above another structure of this formula, one from the Materials Project in space group R-3c."], "on_the_method": {"known_error": "In our tests on crystals other than halides to which it gave 4 to 6 eV, HSE06 missed 14 measured band gaps by 0.4 eV on average, nearly always too narrow, and 28 edges of absorption by as much, either way."}}, "run_times": {"this_property": ["Our DFT code, HSE06 single point with band energies (5 atoms, 5×5×5 k-mesh, bands at 2 k-points): 13 s on 16 vCPUs (AMD EPYC)."]}}